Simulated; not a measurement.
{"formula": "Tl2BeSiTe4", "space_group": "I-42m", "property": "orbital make-up of the electronic states", "method": {"name": "r²SCAN+rVV10, with Löwdin's projections of the states", "program": "our DFT code", "known_error": "In our tests on 61 crystals, our DFT code and VASP agreed within 0.05 eV on a centre and 1 point on a share nine times in ten, but another choice of orbitals often changes a share by 10 to 60% of itself, and typically moves a centre by 0.1 eV, or by 0.3 for an early metal's d and 0.7 for a metal's p."}, "notes": ["Our DFT code projects the states on free atoms' orbitals, made orthogonal by Löwdin's method, and our own script averages over energy, so counts and shares are approximate.", "A shell's centre is the mean energy of the middle 80% of its filled states, over all its element's atoms, and its marks are the means around their 10% and 90% points. Its count includes its share of the bonds, so a formally empty shell has one too.", "Energies are from the valence-band top, and states are counted down to −17 eV. A shell may have gaps between its marks, so its centre is a mean and needn't be a level. Weight in a distant band can pull a mark far out, and the centre too.", "The shares of the highest filled and the lowest empty state are means over any states that are degenerate with them. Those within 0.3 eV can differ, since a flatter band nearby can outweigh that state.", "The rest of the states lies in shells that aren't named, such as most elements' outer s, or in no orbital, as between the atoms.", "These states are calculated without spin–orbit coupling, which would split Te 5p and Tl 6p, and could mix or swap the make-up of the band edges.", "The remaining notes are on the crystal's structure and ground state.", "The ground state's two gaps alone don't show whether spin–orbit coupling has inverted the bands.", "Without spin–orbit coupling, a narrow gap in r²SCAN+rVV10 of a compound of Sb, Te, Hg or Tl can be too wide as well as too narrow.", "With spin–orbit coupling a gap in r²SCAN+rVV10 is usually too narrow, unless the bands are inverted, so it needn't be nearer the real one than the gap without."], "values": {"filled_shells": {"Tl 6s": {"electrons_per_atom": 1.8, "centre_eV": -4.85, "lower_mark_eV": -6.8, "upper_mark_eV": -1.2}, "Tl 6p": {"electrons_per_atom": 1.2, "centre_eV": null, "lower_mark_eV": null, "upper_mark_eV": -1.1}, "Si 3p": {"electrons_per_atom": 2.4, "centre_eV": null, "lower_mark_eV": null, "upper_mark_eV": -1.9}, "Te 5s": {"electrons_per_atom": 1.7, "centre_eV": -10.63, "lower_mark_eV": -12.2, "upper_mark_eV": -5.6}, "Te 5p": {"electrons_per_atom": 4.2, "centre_eV": -2.16, "lower_mark_eV": -5.2, "upper_mark_eV": -0.6}}, "shares_within_0.3_eV_of_the_valence_band_top_percent": {"Te 5p": 77, "Tl 6s": 19, "Tl 6p": 1, "the rest": 2}, "shares_within_0.3_eV_of_the_conduction_band_bottom_percent": {"Tl 6p": 69, "Te 5s": 11, "Te 5p": 9, "Si 3p": 4, "the rest": 7}, "shares_of_the_highest_filled_state_percent": {"Te 5p": 73, "Tl 6s": 26, "the rest": 1}, "shares_of_the_lowest_empty_state_percent": {"Tl 6p": 77, "Te 5s": 14, "Si 3p": 3, "Te 5p": 2, "the rest": 3}}, "structure": {"cell": {"a": 8.444, "c": 6.559}, "sites": [["Tl", "4c", 0, 0.5, 0], ["Be", "2a", 0, 0, 0], ["Si", "2b", 0, 0, 0.5], ["Te", "8i", 0.1597, 0.1597, 0.2463]], "relaxed_in": "r²SCAN+rVV10", "starting_structure": "a calculated one, made by putting other elements into a structure from the Materials Project or the Crystallography Open Database and relaxing it with the learned potential PET-OMat"}, "ground_state": {"method": "r²SCAN+rVV10", "program": "our DFT code", "energy_above_hull_meV_per_atom": 10, "magnetic_order": "none"}, "notes_on_the_results": {"notes": ["Part of Tl 6p lies far down, among the s bands, which pull its lower mark down to −11.2 eV, and can pull its centre too, which comes out at −4.07 eV, so neither is given as a value.", "Part of Si 3p lies far down, among the s bands, which pull its lower mark down to −11.0 eV, and can pull its centre too, which comes out at −4.69 eV, so neither is given as a value."]}, "run_times": {"this_property": ["Our DFT code, r²SCAN+rVV10 single point with density of states (8 atoms, 6×6×6 k-mesh, 11×11×11 k-mesh for the density of states): 26 s on 16 vCPUs (AMD EPYC)."]}}